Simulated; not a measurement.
{"formula": "Mg2FeSbO6", "space_group": "P2_1/m", "property": "relaxed structure and formation energy", "method": {"name": "r²SCAN+U (U = 2.5 eV on Fe)", "program": "dft", "known_error": "On oxides and halides with a U in our tests, it missed measured formation enthalpies by 0.03 eV per atom and volumes by 1% on average. Its competing phases and elements may have used any of our builds. Put on one zero, their energies agreed within 0.13 meV per atom in nine of ten, but about one magnetic run in fifty ended in another state."}, "notes": ["A learned potential took the relaxation's first steps, and DFT finished it. No distortion of lower symmetry was looked for, except any that an order of spins or orbitals brings, so the crystal may be unstable against one.", "The values with spin–orbit coupling rest on a further run, with no atom moved and the spins started along c. All the others leave it out.", "The hull is built from a list of measured and predicted phases of these elements, in the same method. Most of those were relaxed by a learned potential and then loosely by DFT, which in a few left the potential's cell as it was.", "The energies of the metals with a U, and of O₂, F₂ and Cl₂, each have a shift that is fitted to measured formation enthalpies.", "A label such as Mg1 counts that element's sites, in the structure's order.", "The formation energy is relative to hcp Mg, Fe's fitted energy, rhombohedral Sb and O₂'s fitted energy.", "The relaxed crystal is itself among the listed phases, one from the Materials Project.", "Its gap is called direct or indirect in the zone of the magnetic cell, which is twice as large as the crystal's primitive cell and folds its bands.", "In our tests on oxides, the gap in r²SCAN with a U missed measured ones by 0.5 eV on average, and was about as often too wide as too narrow.", "r²SCAN+U can choose the wrong magnetic order, or give one to a crystal that really has none."], "structure": {"cell": {"a": 5.143, "b": 7.54, "c": 5.339, "beta": 90.61}, "sites": [["Mg", "2e", 0.0184, 0.25, 0.5701], ["Mg", "2e", 0.5068, 0.25, 0.0376], ["Fe", "2a", 0, 0, 0], ["Sb", "2d", 0.5, 0, 0.5], ["O", "2e", 0.6384, 0.25, 0.429], ["O", "2e", 0.8787, 0.25, 0.9313], ["O", "4f", 0.1829, 0.0691, 0.3226], ["O", "4f", 0.3283, 0.069, 0.8105]], "relaxed_in": "r²SCAN+U (U = 2.5 eV on Fe)", "before_relaxation": {"source": "a calculated one from the Alexandria database", "space_group": "P2_1/m", "cell": {"a": 5.213, "b": 7.637, "c": 5.387, "beta": 90.65}, "sites": [["Mg", "2e", 0.0175, 0.25, 0.5682], ["Mg", "2e", 0.5091, 0.25, 0.0351], ["Fe", "2a", 0, 0, 0], ["Sb", "2d", 0.5, 0, 0.5], ["O", "2e", 0.6382, 0.25, 0.4265], ["O", "2e", 0.8784, 0.25, 0.9288], ["O", "4f", 0.1822, 0.0693, 0.3223], ["O", "4f", 0.3278, 0.0689, 0.8115]]}}, "values": {"formation_energy_eV_per_atom": -2.191, "energy_above_hull_meV_per_atom": 87, "band_gap_eV": 2.78, "gap_is_direct": true, "least_direct_gap_eV": 2.78, "density_g_per_cm3": 5.17, "volume_Å3_per_atom": 10.35, "magnetic_order": "antiferromagnetic", "kind_of_order_is_decided_in_this_method": true, "net_moment_μB_per_formula_unit": 0.0, "formation_energy_with_spin_orbit_eV_per_atom": -2.187, "band_gap_with_spin_orbit_eV": 2.78, "dimensions_of_bonding": 3, "is_polar": false, "nearest_neighbours_Å": {"Sb–O": 1.95, "Mg–O": 2.0, "Fe–O": 2.02}, "neighbours": {"Mg1": "8 O (4 at 2.07 to 2.09 and 4 at 2.45 to 2.68 Å)", "Mg2": "8 O (4 at 2.00 to 2.19 and 4 at 2.65 to 2.67 Å)", "Fe": "6 O (4 at 2.02 and 2 at 2.05 Å) [FeO₆ octahedron, angles 86 to 94°]", "Sb": "6 O (2 at 1.95, 2 at 1.96 and 2 at 2.05 Å) [SbO₆ octahedron, angles 86 to 94°]", "O1": "2 Sb at 2.05 Å and 2 Mg at 2.09 and 2.19 Å", "O2": "2 Mg at 2.00 and 2.07 Å and 2 Fe at 2.02 Å", "O3 and O4": "1 Sb at 1.95 to 1.96 Å, 1 Fe at 2.02 to 2.05 Å and 3 Mg (1 at 2.04 to 2.08 and 2 at 2.45 to 2.68 Å)"}, "shortest_distances_of_other_pairs_Å": {"Mg–Fe": 2.97, "Mg–Sb": 3.11, "Mg–Mg": 3.52, "Fe–Sb": 3.69, "Fe–Fe": 3.77, "Sb–Sb": 3.77}, "lowest_mixture_of_other_formulas": [{"formula": "Mg4Sb2O9", "space_group": "P-3c1", "share_of_atoms": 0.5, "formation_energy_eV_per_atom": -2.464, "structure_is_from": "Alexandria"}, {"formula": "MgFe2O4", "space_group": "P4_122", "share_of_atoms": 0.35, "formation_energy_eV_per_atom": -2.111, "structure_is_from": "the Materials Project"}, {"formula": "MgSb2O6", "space_group": "P4_2/mnm", "share_of_atoms": 0.15, "formation_energy_eV_per_atom": -2.053, "structure_is_from": "the Materials Project"}], "energy_above_that_mixture_meV_per_atom": 87}, "notes_on_the_results": {"notes": ["Through its 8 O, Mg1 shares faces with 2 Fe, edges with 4 Mg and 4 Sb, and corners with 6 Mg and 2 Fe. Through its 8 O, Mg2 shares faces with 2 Sb, edges with 4 Mg and 4 Fe, and corners with 6 Mg and 2 Sb. Through its 6 O, Fe shares faces with 2 Mg, edges with 4 Mg, and corners with 2 Mg, 2 Fe (Fe–O–Fe 138°) and 4 Sb. Through its 6 O, Sb shares faces with 2 Mg, edges with 4 Mg, and corners with 2 Mg, 4 Fe and 2 Sb (Sb–O–Sb 133°).", "Another structure of this formula, one from Alexandria in space group R3, lies 71 meV per atom below the crystal. That structure has a formation energy of −2.262 eV per atom and 10.6 Å³ per atom, and is listed with 10 atoms in its primitive cell. On its own mesh of k-points, that structure's gap is 2.6 eV in r²SCAN+U (a full calculation may find another magnetic order, and a gap that differs by about 1 eV).", "Occupations of the d shells' natural orbitals, out of 1 for each spin, with U = 2.5 eV on Fe: Fe, majority 1.00 × 3, 0.99 × 2 and minority 0.28, 0.22, 0.10, 0.09, 0.07."]}, "run_times": {"relaxation_and_ground_state": ["The learned potential PET-OMat, first guess at the structure, which DFT may not use (20 atoms): 10 s on 4 vCPUs (AMD EPYC).", "r²SCAN+U single point, 10 runs (20 atoms): from 8 s (54 k-points, light settings) to 17 s (48 k-points, spin-polarised) on 4 vCPUs (AMD EPYC), summing to 2.0 min.", "r²SCAN+U single point, 15 runs (spin-polarised): from 8 s (20 atoms, 54 k-points, light settings) to 21 s (40 atoms, 96 k-points) on 16 vCPUs (AMD EPYC), summing to 3.2 min.", "r²SCAN+U relaxation, 2 runs (spin-polarised, 5 steps): 15 s (20 atoms, 54 k-points) and 17 s (40 atoms, 3×3×3 k-mesh) on 16 vCPUs (AMD EPYC).", "r²SCAN+U single point with band energies, 3 runs (40 atoms, spin-polarised): from 18 s (3×3×3 k-mesh, bands at 12 k-points) to 50 s (96 k-points, bands at 47 k-points) on 16 vCPUs (AMD EPYC), summing to 1.8 min.", "r²SCAN+U+SOC single point with band energies (40 atoms, 3×3×3 k-mesh, bands at 12 k-points): 57 s on 16 vCPUs (AMD EPYC).", "Together these used 1.9 vCPU-hours."]}}